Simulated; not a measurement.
{"formula": "HfSiO4", "space_group": "I4_1/a", "property": "large polarons", "method": {"name": "r²SCAN, by Fröhlich's model and Feynman's solution of it, from the band masses, the Born charges and the vibrations at Γ", "program": "dft", "known_error": "In our tests on six simple semiconductors and halides, the electrons' coupling lay within 20% of the value that follows from measurements in five (listed by Devreese, arXiv:cond-mat/0004497) and was half of it in CuCl (whose measured phonon we took from memory), and holes, edges of d or f bands and compounds of Pb, Bi or Po weren't tested."}, "notes": ["Spin–orbit coupling is left out. Where an edge is made of the levels of Hf, other than s levels, it can change that carrier's mass severalfold, and the other values change with the mass.", "Masses are in electron masses, at the polar phonons' energy from each band edge, and α is the Fröhlich coupling. The model leaves out short-range forces, which can trap a carrier whatever its α.", "Here k is in the reciprocal vectors of the cell that is given.", "The remaining notes are on the crystal's structure and ground state.", "The gap in r²SCAN is typically 20 to 30% too narrow, by our tests."], "values": {"electron_frohlich_coupling": 6.31, "electron_polaron_binding_meV": null, "electron_polaron_mass_m_e": null, "hole_frohlich_coupling": 4.01, "hole_polaron_binding_meV": 338, "hole_polaron_mass_m_e": null, "mean_longitudinal_polar_phonon_meV": 80}, "structure": {"origin_choice": 2, "cell": {"a": 4.72, "c": 10.461}, "sites": [["Hf", "4a", 0, 0.25, 0.125], ["Si", "4b", 0, 0.25, 0.625], ["O", "16f", 0.1577, 0.0103, 0.2975]], "relaxed_in": "r²SCAN", "starting_structure": "a calculated one from the Alexandria database"}, "ground_state": {"method": "r²SCAN", "program": "dft", "energy_above_hull_meV_per_atom": 71, "magnetic_order": "none"}, "notes_on_the_results": {"notes": ["ε∞ is 4.02 and ε₀ is 14.0, and 1/ε∞ − 1/ε₀, as a mean over directions, is 0.177. The longitudinal polar modes that screen most lie between 37 and 127 meV. One mean stands for them only roughly.", "Electrons, at a point near k = (0.33, 0.45, 0.7): the conductivity mass is 5.9, and α uses ⟨√m⟩² = 7.1. Summed over the polar modes, α is 6.31, and with a mean phonon of 80 meV the length √(ħ/2mω) is 2.6 Å. The polaron is bound by 568 meV, and its mass is 66. With the band's anisotropy, the coupling adds to the polaron's mass, to first order, as α = 7.40 would in a round band. By direction and band, the masses run from about 2.9 to 39 or more, so one mass stands for them only roughly. The polaron's binding and mass count as no value, since so strongly coupled a carrier may well trap itself and hop, which a large polaron's model doesn't describe. Another valley at a point near k = (0, 0, 0.37), 0.11 eV further from the gap, is left out.", "Holes, at Γ: the conductivity mass is 2.5, and α uses ⟨√m⟩² = 2.9, over 2 bands. Summed over the polar modes, α is 4.01, and with a mean phonon of 80 meV the length √(ħ/2mω) is 4.1 Å. The polaron is bound by 338 meV, and its mass is 7.2. With the band's anisotropy, the coupling adds to the polaron's mass, to first order, as α = 4.48 would in a round band. The bands' mixing, which is left out, would make the polaron heavier. By direction and band, the masses run from about 0.59 to 8.8 or more, so one mass stands for them only roughly. So heavy a carrier, with so short a length, may really be a small polaron, which this model doesn't describe. Many carriers would lie further from the edge than the band was followed, so the conductivity mass and the polaron's mass are rough. The band is no ellipsoid, and by a rough estimate its warping could change the polaron's mass by over a fifth. So the polaron's mass counts as no value.", "Each band within 0.12 eV of an edge is calculated out to 0.4 Å⁻¹ from it, and interpolated smoothly between the calculated directions. The conductivity mass is from the carriers' mean squared speed in those bands, by Boltzmann's weights. Their kT is set to two fifths of the phonons' energy, so that a parabolic band's current would be carried at that energy.", "For the coupling and the range of masses, a band is taken as a parabola in each direction, which understates α and the polaron's mass where it flattens further out. Where it doesn't reach the phonons' energy, the parabola is fitted where it comes nearest to that, and is rough. In the coupling, a split-off band counts by its Boltzmann factor at 300 K, or is left out if it's over 0.04 eV away and flat in some direction. A polaron's mass is the conductivity mass times the factor that Feynman's whole solution gives for the ellipsoid that best fits its band.", "The remaining notes are on the crystal's structure and ground state.", "The crystal lies 71 meV per atom above another structure of this formula, a measured one (COD 9000852) in space group I4_1/amd."]}, "run_times": {"this_property": ["r²SCAN DFPT Γ-point phonons, permittivity and Born charges with their ground state (12 atoms, 75 k-points, further k-points of its own for the field's response): 17 s on 16 vCPUs (Intel Xeon).", "r²SCAN single point with band energies (12 atoms, 75 k-points, bands at 393 k-points): 11 s on 16 vCPUs (Intel Xeon).", "r²SCAN single point with band energies, 5 runs (12 atoms, 75 k-points): from 3 s (bands at 1 k-point) to 12 s (bands at 49 k-points) on 4 vCPUs, summing to 24 s.", "Together these used 9.1 vCPU-minutes."]}}